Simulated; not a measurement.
{"material": "amorphous Al₆₁Si₃₉ oxynitride with 22% N", "family": "silicate glasses and oxynitrides", "design": {"base": "Si", "second": "Al", "second_percent": 61, "third": null, "third_percent": 0, "fourth": null, "fourth_percent": 0, "nitrogen": 22}, "nominal_atomic_percent": {"Al": 24.14, "N": 13.29, "O": 47.13, "Si": 15.43}, "method": "One cell of this glass, which learned potentials quenched from the melt and DFT then relaxed. One cell's values scatter about the glass's. Springs kept the hot anions from pairing. So fast a quench leaves more disorder than a real glass has, and the composition may really crystallise or unmix. VASP then calculated the cells in r²SCAN+rVV10 at one k-point, without spin. A cell counts as relaxed if no force is over 0.15 eV/Å. A learned potential proposes how the ions follow a strain or a field, and directions in which it slides are pinned. That can leave one cell's modulus a fifth too high. The moduli are Voigt's averages, an upper bound. Neighbours are counted within 1.32 times the cation's usual distance to its three nearest anions, and their means are over the cations. The mean bond length averages each kind of bond's median. The formation energy is from the elements' crystals and molecules, whose runs had their own cutoff and k-meshes, with no correction. The electrons' responses are plain r²SCAN's. The spectrum is of independent electrons on a finer mesh, with the empty bands raised by HSE06's shift. Tauc's line is fitted where α is 30,000 to 200,000 per cm, and no gap is given where it ends well below the cells' lowest transitions. The index is at 633 nm, from ε∞ in a finite field, with that spectrum's dispersion.", "check_against_measurements": {"summary": "Against measurements on dense films and bulk glasses of oxides and oxynitrides, this method's mean error, and its root-mean-square error in a change, were: density 1% low and 5% (45 cases); Young's modulus 18% low and 21% (29 cases); index 1% high and 3% (34 cases); dielectric constant κ 3% low and 37% (76 cases); Tauc gap 13% low and 23% (31 cases, and 1 with no value). Over amorphous materials of all sorts, they were 1% high and 2% for 50 bond lengths, and 1% high and 13% for 53 coordination numbers. No formation energy or thermal conductivity was compared.", "properties": {"density": {"bar": "met", "least_change_taken_as_resolved": "12%"}, "Young's modulus": {"bar": "missed, with an error in a change of 21% (23% among films), against a bar of 11% and 64% for predicting no change", "least_change_taken_as_resolved": "26%"}, "refractive index": {"bar": "missed, with an error in a change of 4.1% among films, against a bar of 3.5% and 19% for predicting no change", "least_change_taken_as_resolved": "7%"}, "dielectric constant κ": {"bar": "missed, with an error in a change of 37% (45% among films), against a bar of 15% and 90% for predicting no change", "least_change_taken_as_resolved": "45%"}, "Tauc gap": {"bar": "missed, with an error in a change of 23%, against a bar of 9% and 39% for predicting no change", "least_change_taken_as_resolved": "26%"}, "mean bond length": {"bar": "missed, with an error in a change of 2.7% among films, against a bar of 2% and 22% for predicting no change", "least_change_taken_as_resolved": "4%"}, "mean coordination number": {"bar": "missed, with an error in a change of 13% (15% among films), against a bar of 10% and 69% for predicting no change", "least_change_taken_as_resolved": "17%"}}}, "atoms_in_the_cell": {"Al": 23, "N": 13, "O": 45, "Si": 15}, "density_g_per_cm3": 2.896, "youngs_modulus_gpa": 148.071, "mean_coordination": 4.263, "mean_bond_length_angstrom": 1.771, "formation_energy_ev_per_atom": -2.618, "bulk_modulus_gpa": 97.3, "shear_modulus_gpa": 59.401, "failures": [], "structure_from_the_learned_potential": {"cubic_cell_side_angstrom": 10.382, "positions_angstrom": {"Al": [[0.295, 8.835, 2.766], [0.319, 4.19, 2.043], [7.833, 4.444, 8.842], [4.104, 6.617, 5.425], [9.39, 1.297, 2.936], [6.455, 5.753, 4.171], [8.458, 1.994, 5.393], [7.518, 8.233, 2.305], [4.636, 7.022, 2.481], [0.875, 2.699, 4.701], [5.868, 7.449, 7.183], [1.755, 0.343, 6.795], [2.379, 5.519, 3.325], [10.045, 9.779, 0.344], [9.612, 6.569, 4.064], [6.44, 1.408, 9.255], [5.358, 9.137, 0.243], [8.959, 4.738, 6.21], [6.609, 3.145, 3.259], [2.688, 8.607, 1.776], [3.172, 5.364, 0.77], [3.179, 8.452, 8.236], [3.541, 0.847, 9.549]], "N": [[0.515, 2.442, 2.866], [2.808, 6.769, 2.004], [7.767, 5.797, 10.221], [10.057, 1.119, 10.015], [2.328, 1.607, 0.448], [1.071, 8.62, 0.854], [9.397, 8.217, 9.796], [2.24, 4.147, 1.859], [4.052, 9.466, 9.447], [4.777, 2.051, 8.991], [7.447, 4.111, 7.055], [5.868, 6.153, 5.908], [1.999, 9.621, 3.205]], "O": [[5.741, 9.27, 6.519], [2.017, 1.056, 8.387], [6.949, 8.262, 0.55], [4.994, 5.963, 0.958], [4.355, 5.714, 3.798], [6.137, 0.409, 0.409], [0.826, 5.923, 9.974], [9.813, 3.101, 5.752], [10.28, 5.883, 5.741], [6.725, 4.436, 2.075], [6.391, 7.105, 3.025], [4.509, 8.724, 1.73], [7.171, 0.089, 8.403], [5.973, 4.291, 9.648], [9.519, 4.899, 8.132], [8.239, 9.163, 6.201], [4.193, 0.364, 4.726], [8.162, 2.461, 3.74], [3.417, 4.534, 9.612], [9.58, 3.669, 0.79], [8.149, 1.562, 1.462], [9.711, 10.149, 2.081], [6.067, 3.94, 4.735], [9.126, 7.606, 2.616], [1.672, 5.174, 7.492], [4.323, 8.178, 4.666], [6.994, 7.617, 8.421], [7.821, 2.639, 9.511], [3.099, 9.571, 6.722], [0.248, 9.949, 6.771], [1.829, 1.252, 5.247], [1.845, 4.128, 4.969], [9.465, 0.576, 4.682], [2.351, 6.47, 5.157], [10.214, 8.362, 4.576], [0.922, 3.33, 9.132], [3.123, 1.831, 3.055], [7.12, 1.187, 6.08], [4.111, 7.272, 7.311], [1.574, 7.979, 8.631], [7.11, 9.877, 2.754], [8.219, 5.571, 4.584], [0.416, 5.566, 3.152], [5.76, 1.827, 2.579], [4.707, 4.127, 7.276]], "Si": [[4.589, 3.718, 8.879], [6.701, 0.769, 1.898], [2.757, 0.524, 3.928], [4.339, 9.439, 5.613], [7.131, 10.171, 6.848], [9.687, 9.544, 5.564], [0.634, 7.607, 9.896], [8.986, 2.286, 0.224], [2.142, 2.428, 1.931], [1.434, 5.398, 5.929], [6.404, 5.173, 0.646], [5.998, 4.476, 6.338], [0.66, 4.857, 8.729], [7.888, 7.44, 9.772], [1.166, 1.817, 9.616]]}}, "structure_relaxed_by_dft": {"cubic_cell_side_angstrom": 10.368, "positions_angstrom": {"Al": [[0.296, 8.824, 2.759], [0.323, 4.195, 2.036], [7.82, 4.432, 8.83], [4.1, 6.604, 5.419], [9.377, 1.298, 2.935], [6.446, 5.734, 4.15], [8.45, 1.996, 5.394], [7.507, 8.22, 2.301], [4.628, 7.017, 2.484], [0.885, 2.711, 4.698], [5.862, 7.432, 7.175], [1.758, 0.341, 6.784], [2.382, 5.507, 3.325], [10.021, 9.759, 0.342], [9.592, 6.558, 4.048], [6.422, 1.401, 9.245], [5.351, 9.124, 0.254], [8.947, 4.738, 6.209], [6.589, 3.137, 3.262], [2.685, 8.602, 1.784], [3.165, 5.371, 0.767], [3.176, 8.437, 8.223], [3.529, 0.839, 9.547]], "N": [[0.519, 2.446, 2.865], [2.807, 6.764, 2.002], [7.765, 5.783, 10.216], [10.033, 1.106, 9.985], [2.313, 1.601, 0.451], [1.075, 8.61, 0.859], [9.387, 8.2, 9.784], [2.242, 4.145, 1.853], [4.056, 9.45, 9.431], [4.76, 2.048, 8.988], [7.436, 4.103, 7.044], [5.87, 6.146, 5.893], [1.995, 9.612, 3.212]], "O": [[5.735, 9.249, 6.513], [2.015, 1.04, 8.377], [6.936, 8.241, 0.55], [4.987, 5.971, 0.947], [4.341, 5.704, 3.793], [6.132, 0.405, 0.409], [0.831, 5.91, 9.971], [9.807, 3.102, 5.746], [10.26, 5.888, 5.734], [6.691, 4.435, 2.083], [6.38, 7.091, 3.017], [4.508, 8.719, 1.743], [7.161, 0.078, 8.403], [5.962, 4.293, 9.626], [9.507, 4.898, 8.125], [8.225, 9.139, 6.192], [4.204, 0.373, 4.725], [8.146, 2.458, 3.74], [3.406, 4.545, 9.598], [9.58, 3.66, 0.78], [8.139, 1.566, 1.464], [9.702, 10.144, 2.079], [6.038, 3.929, 4.729], [9.113, 7.599, 2.607], [1.672, 5.171, 7.479], [4.328, 8.162, 4.651], [6.998, 7.59, 8.403], [7.801, 2.633, 9.492], [3.097, 9.553, 6.708], [0.253, 9.93, 6.765], [1.83, 1.261, 5.245], [1.854, 4.148, 4.949], [9.448, 0.575, 4.681], [2.346, 6.489, 5.152], [10.198, 8.344, 4.569], [0.925, 3.315, 9.099], [3.126, 1.831, 3.052], [7.113, 1.185, 6.08], [4.106, 7.256, 7.3], [1.577, 7.959, 8.62], [7.104, 9.864, 2.753], [8.206, 5.554, 4.568], [0.415, 5.564, 3.147], [5.743, 1.827, 2.57], [4.69, 4.122, 7.26]], "Si": [[4.573, 3.713, 8.865], [6.693, 0.769, 1.895], [2.759, 0.529, 3.932], [4.338, 9.423, 5.6], [7.122, 10.151, 6.845], [9.674, 9.527, 5.557], [0.637, 7.6, 9.89], [8.974, 2.281, 0.213], [2.138, 2.429, 1.932], [1.431, 5.414, 5.92], [6.392, 5.171, 0.642], [5.987, 4.473, 6.329], [0.664, 4.848, 8.719], [7.884, 7.421, 9.761], [1.156, 1.804, 9.6]]}}, "run_times": ["melt and quench on the learned potential PET-MAD-S 1.6 (with VASP's single points, to correct its pressure), 6 runs (96 to 101 atoms): 5,021 to 6,808 s each on 4 vCPUs (AMD EPYC).", "r²SCAN+rVV10 relaxation in VASP, 6 runs (96 to 101 atoms): 183 to 346 s each on 16 vCPUs (AMD EPYC, Intel Xeon).", "r²SCAN response to a field in VASP, 4 runs (96 to 101 atoms): 416 to 897 s each on 16 vCPUs (AMD EPYC, Intel Xeon).", "r²SCAN+rVV10 force constants in VASP, 4 runs (96 to 101 atoms): 334 to 835 s each on 16 vCPUs (AMD EPYC, Intel Xeon).", "r²SCAN+rVV10 elastic constants in VASP, 6 runs (96 to 101 atoms): 566 to 791 s each on 16 vCPUs (AMD EPYC, Intel Xeon).", "HSE06 levels in VASP, 4 runs (96 to 101 atoms): 95 to 141 s each on 16 vCPUs (AMD EPYC).", "r²SCAN optical spectrum in VASP, 4 runs (96 to 101 atoms): 272 to 691 s each on 16 vCPUs (AMD EPYC, Intel Xeon)."]}